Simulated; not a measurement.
{"formula": "Ti6Co2Zn", "space_group": "Immm", "property": "Bader charges", "method": {"name": "r²SCAN, with Bader's analysis of the density", "program": "our DFT code", "known_error": "In our tests on over 100 crystals, our DFT code's and VASP's mean charges of an element differed by 0.01 e in the median, and by about 0.3 e at most, in perchlorates, where our DFT code's match a calculation with all the electrons."}, "notes": ["Sites are numbered by element in the order of the structure's list, and are given only where an element's atoms differ by 0.05 e or more.", "A Bader charge is not an oxidation state: in a salt it's usually smaller, and in an alloy it also counts how the atoms share the space.", "Our own script averages the atoms' charges, and gives any maximum of the density on a bond between two like atoms of a non-metal or metalloid to those atoms.", "Electrons between the atoms, as in an electride, count as an atom's unless the density has a maximum there.", "The remaining notes are on the crystal's structure and ground state.", "r²SCAN puts the magnetic metals Cr, Fe and Co too low in energy beside many of their compounds, so one that has been made can seem unstable, most of all where that element is among its competing phases."], "caution": "The crystal's structure or ground state is in some doubt; see the notes after the results.", "structure": {"cell": {"a": 8.027, "b": 8.199, "c": 8.418}, "sites": [["Ti", "8l", 0, 0.2153, 0.1809], ["Ti", "8m", 0.2894, 0, 0.2402], ["Ti", "8n", 0.3143, 0.2841, 0], ["Co", "4e", 0.1531, 0, 0], ["Co", "4i", 0, 0, 0.3585], ["Zn", "2b", 0, 0.5, 0.5], ["Zn", "2d", 0.5, 0, 0.5]], "relaxed_in": "r²SCAN", "starting_structure": "a calculated one from the Alexandria database"}, "values": {"mean_charges_e": {"Ti": 0.91, "Co": -1.96, "Zn": -1.56}, "charges_of_unlike_sites_e": {"Ti1": 0.91, "Ti2": 0.82, "Ti3": 1.01, "Co1": -1.82, "Co2": -2.1, "Zn1": -1.25, "Zn2": -1.88}, "mean_basin_volumes_Å3": {"Ti": 13.1, "Co": 19.0, "Zn": 21.7}}, "ground_state": {"method": "r²SCAN", "program": "our DFT code", "energy_above_hull_meV_per_atom": 112, "magnetic_order": "antiferromagnetic", "kind_of_order_is_decided_in_this_method": false}, "notes_on_the_results": {"notes": ["The remaining notes are on the crystal's structure and ground state.", "The magnetic order is undecided, since the lowest states are too close to rank with confidence. DFT often gives a metal weak moments that the real one lacks, so this one's may not be real."]}, "run_times": {"this_property": ["Our DFT code, r²SCAN single point with Bader charges (36 atoms, 144 k-points, spin-polarised): 7.6 min on 16 vCPUs (Intel Xeon)."]}}